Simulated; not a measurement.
{"material": "amorphous Ta₀.₉Al₀.₁O₂.₄ on monolayer WSe₂", "family": "amorphous insulators on monolayer channels", "design": {"channel": "WSe2", "host": "Ta", "guest": "Al", "share": 0.1, "nitrogen": 0}, "what": "one periodic stack of amorphous Ta₀.₉Al₀.₁O₂.₄ and monolayer WSe₂, with two interfaces", "formula": "Al3Ta31W12H8O86Se24", "method": "A stack is periodic, with one perfect trigonal prismatic sheet of 12 formula units between the two faces of a film of the insulator. The film was melted and quenched alone by the learned potential PET-MAD, with every mass set to 25 u, and four hydrogens on each face, which extra anions balance (two H₂O in an oxide). Restraints kept it within 21 Å, the anions apart, and each hydrogen on an anion near its face. That potential, with D3's dispersion, laid the sheet on the film and set the stack's height. Then r²SCAN+rVV10 relaxed its atoms for up to about eight steps at Γ, and r²SCAN at one other k-point lined up the sheet and the film's middle by the potentials at their atoms. The insulator's edges are medians over 6 cells of the glass alone, which PET-MAD quenched and r²SCAN relaxed. They are from PBE0 with 1/ε∞ of exact exchange, in one snapshot of PET-MAD's zero-point and 300 K vibrations. The sheet is cut from the 2H crystal, as r²SCAN+rVV10 relaxes that. Its edges are the free sheet's in HSE06, each moved as spin–orbit coupling moves r²SCAN's. The code is our DFT code, but for the crystal, the spin–orbit shifts and the glass's ε∞, which are VASP's.", "check_against_measurements": {"summary": "This method failed its check, against 20 barriers for holes by photoemission on MoS₂ and WS₂ of one or more layers. A change of insulator was 1.31 eV off (root mean square), where 0.5 was allowed and predicting no change gives 1.28. The values were 1.0 eV off, and the worst, one each of TiO₂ and ZnO, 2.5 eV. Three changes of channel on silica were 0.95 eV off, against 0.57. Six conduction edges by internal photoemission were from 0.4 eV too low to 1.4 eV too high. These figures are from before hydrogen was tethered to the anions in the melt. The channel's gap, which the barrier for electrons subtracts, is unchecked, as are the density, the permittivity and the bonds.", "properties": {}}, "caveats": ["The barriers rest on the dipoles of the film's faces, which the potential and the assumed amount of hydrogen set, and the standard errors leave that out. The potential feels no long-range field, and nothing keeps a film unpolarised. So a stack's barriers are for the film's middle, between faces whose own can differ by 2 eV. An insulator that is grown on a sheet may meet it quite differently, and its screening of the sheet's gap isn't included.", "A stack has a gap if r²SCAN gives it over 0.3 eV at its one k-point. The others are averaged in, and the mean is unsound if they are the majority.", "By our own rule, a cell is partly crystallised if its cations' strongest Bragg peak is over half a perfect crystal's. Glassy ones have 0.15 to 0.4 of it, and some lie between.", "The hybrid's gaps of these glasses can miss those of real films by about 2 eV either way. Silica's is 9.9 eV against a measured 8.9 (Afanas'ev and Stesmans, 2000).", "The quick quench leaves defects in some films, such as molecules of water, or silicon with under four anions."], "this_stack": {"electron_barrier_ev": 0.184, "hole_barrier_ev": 3.805, "r2scan_gap_at_one_k_point_ev": 1.559}, "mean_of_all_stacks": {"electron_barrier_ev": 0.254, "hole_barrier_ev": 3.731, "percent_with_a_gap": 100.0}, "partly_crystallised": false, "strongest_bragg_peak_of_the_cations": 0.272, "closest_pair_across_without_hydrogen": {"atoms": "Se–O", "angstrom": 2.93}, "hydrogens_on_no_anion": 0, "oxygens_with_two_or_more_hydrogens": 1, "quench_ps": 14.1, "structure_from_learned_potential": {"lattice_angstrom": [[11.424, 0.0, 0.0], [-5.712, 9.894, 0.0], [0.0, 0.0, 26.616]], "sites_fractional": [["W", 0.181, 0.6689, 0.0642], ["Se", 0.851, 0.3353, 0.0027], ["Se", 0.8493, 0.3363, 0.1266], ["W", 0.3474, 0.0021, 0.0648], ["Se", 0.0151, 0.6684, 0.0012], ["Se", 0.0149, 0.6693, 0.1265], ["W", 0.1812, 0.1676, 0.064], ["Se", 0.8483, 0.8353, 0.0009], ["Se", 0.8483, 0.8354, 0.1251], ["W", 0.3487, 0.5028, 0.064], ["Se", 0.0157, 0.1695, 0.0014], ["Se", 0.015, 0.1678, 0.1266], ["W", 0.5159, 0.8358, 0.0641], ["Se", 0.1816, 0.502, 0.0018], ["Se", 0.1827, 0.5039, 0.1262], ["W", 0.5153, 0.3348, 0.0639], ["Se", 0.1824, 0.0023, 0.0013], ["Se", 0.1801, 0.0011, 0.1268], ["W", 0.6814, 0.6689, 0.0635], ["Se", 0.3485, 0.3351, 0.0017], ["Se", 0.3487, 0.3352, 0.1258], ["W", 0.8485, 0.0023, 0.0635], ["Se", 0.5146, 0.6687, 0.0013], ["Se", 0.5152, 0.669, 0.1264], ["W", 0.6823, 0.1689, 0.0643], ["Se", 0.3484, 0.8362, 0.0026], ["Se", 0.3483, 0.8349, 0.1266], ["W", 0.8494, 0.5024, 0.064], ["Se", 0.5144, 0.1672, 0.0023], ["Se", 0.5153, 0.169, 0.1267], ["W", 0.0153, 0.8355, 0.0635], ["Se", 0.6819, 0.5012, 0.0016], ["Se", 0.682, 0.5027, 0.1261], ["W", 0.0164, 0.3356, 0.0646], ["Se", 0.6818, 0.0031, 0.0013], ["Se", 0.6824, 0.0023, 0.1263], ["O", 0.0987, 0.5486, 0.2544], ["O", 0.0943, 0.3856, 0.5747], ["O", 0.1122, 0.1257, 0.3898], ["O", 0.8708, 0.7374, 0.8066], ["O", 0.0566, 0.1315, 0.5862], ["O", 0.7559, 0.6701, 0.7156], ["O", 0.3161, 0.4607, 0.758], ["O", 0.9165, 0.4829, 0.6448], ["O", 0.5979, 0.206, 0.8126], ["O", 0.1721, 0.9522, 0.4373], ["Ta", 0.0111, 0.1599, 0.4372], ["O", 0.5172, 0.604, 0.4041], ["Ta", 0.1375, 0.7149, 0.294], ["O", 0.7151, 0.5512, 0.3642], ["O", 0.648, 0.8995, 0.2526], ["O", 0.3516, 0.8568, 0.8816], ["O", 0.6566, 0.9997, 0.5583], ["O", 0.1062, 0.719, 0.8142], ["O", 0.8372, 0.1075, 0.2919], ["Al", 0.9347, 0.6328, 0.7958], ["O", 0.0405, 0.4267, 0.7713], ["Ta", 0.9812, 0.4634, 0.575], ["O", 0.915, 0.797, 0.3938], ["O", 0.7367, 0.6223, 0.4639], ["O", 0.997, 0.3305, 0.4068], ["Ta", 0.7312, 0.1568, 0.516], ["O", 0.103, 0.4342, 0.676], ["O", 0.9405, 0.6338, 0.2989], ["Ta", 0.8175, 0.9262, 0.2901], ["O", 0.8455, 0.4834, 0.8315], ["O", 0.1695, 0.8703, 0.3384], ["O", 0.3467, 0.4974, 0.3263], ["Ta", 0.1478, 0.3752, 0.8163], ["O", 0.7005, 0.3074, 0.9143], ["O", 0.3391, 0.8989, 0.6548], ["Ta", 0.1979, 0.4758, 0.2831], ["Ta", 0.1736, 0.2872, 0.5455], ["O", 0.2437, 0.5724, 0.4251], ["Ta", 0.2891, 0.483, 0.6899], ["O", 0.9944, 0.0247, 0.6861], ["O", 0.8674, 0.5382, 0.5458], ["O", 0.2999, 0.3673, 0.8418], ["O", 0.8513, 0.0956, 0.3888], ["Ta", 0.2723, 0.743, 0.8266], ["O", 0.132, 0.6545, 0.5921], ["O", 0.7099, 0.8514, 0.4372], ["Ta", 0.6761, 0.3623, 0.8561], ["O", 0.8336, 0.825, 0.236], ["O", 0.0541, 0.6029, 0.3755], ["O", 0.7147, 0.8165, 0.3423], ["O", 0.4432, 0.527, 0.6534], ["O", 0.1897, 0.0204, 0.6289], ["Ta", 0.3072, 0.1824, 0.6602], ["O", 0.263, 0.9163, 0.5354], ["Ta", 0.2813, 0.8202, 0.5885], ["O", 0.2306, 0.2859, 0.678], ["Ta", 0.6533, 0.9631, 0.404], ["Ta", 0.8405, 0.6115, 0.6719], ["O", 0.9902, 0.9698, 0.3141], ["Ta", 0.6191, 0.8438, 0.5957], ["O", 0.0119, 0.8811, 0.5523], ["O", 0.5532, 0.0489, 0.7245], ["Ta", 0.0772, 0.9398, 0.3729], ["O", 0.0337, 0.3244, 0.872], ["O", 0.2023, 0.822, 0.241], ["O", 0.7138, 0.206, 0.2347], ["O", 0.8257, 0.3471, 0.3384], ["Ta", 0.9438, 0.4032, 0.7103], ["O", 0.0448, 0.5054, 0.5032], ["O", 0.0061, 0.0263, 0.4781], ["Al", 0.9001, 0.238, 0.3418], ["O", 0.3838, 0.8287, 0.7722], ["O", 0.2488, 0.5742, 0.8368], ["O", 0.3447, 0.4157, 0.5641], ["Ta", 0.7433, 0.4739, 0.4954], ["Ta", 0.5288, 0.4883, 0.5923], ["O", 0.0627, 0.1986, 0.7815], ["Ta", 0.9278, 0.0837, 0.7361], ["O", 0.7928, 0.9227, 0.7633], ["O", 0.5258, 0.3686, 0.7631], ["Ta", 0.4704, 0.4617, 0.8044], ["O", 0.8746, 0.2045, 0.7121], ["O", 0.2573, 0.4188, 0.2259], ["O", 0.6809, 0.2845, 0.4911], ["O", 0.3884, 0.1465, 0.7142], ["O", 0.4471, 0.2939, 0.6197], ["Ta", 0.5686, 0.2157, 0.7433], ["O", 0.7341, 0.3299, 0.7154], ["O", 0.5822, 0.645, 0.7945], ["Ta", 0.1499, 0.9879, 0.5041], ["Ta", 0.0508, 0.4983, 0.4337], ["O", 0.4204, 0.7886, 0.577], ["O", 0.8029, 0.9022, 0.6093], ["Al", 0.7514, 0.7499, 0.7718], ["O", 0.1491, 0.3075, 0.4768], ["O", 0.9941, 0.939, 0.879], ["O", 0.9574, 0.7746, 0.644], ["O", 0.5878, 0.4426, 0.5328], ["O", 0.6894, 0.5255, 0.6293], ["O", 0.6253, 0.0518, 0.3444], ["O", 0.6199, 0.0418, 0.4577], ["O", 0.2746, 0.6651, 0.3198], ["O", 0.4802, 0.8165, 0.3859], ["O", 0.2507, 0.1646, 0.5232], ["O", 0.4521, 0.9903, 0.2545], ["O", 0.8632, 0.4881, 0.4331], ["Ta", 0.7125, 0.6982, 0.4052], ["O", 0.3336, 0.6702, 0.695], ["Ta", 0.8599, 0.5187, 0.3557], ["O", 0.0633, 0.33, 0.3143], ["Ta", 0.3788, 0.6285, 0.3766], ["O", 0.8814, 0.171, 0.4889], ["Ta", 0.4398, 0.8624, 0.7015], ["Ta", 0.9911, 0.953, 0.6137], ["O", 0.5857, 0.675, 0.5726], ["O", 0.9341, 0.5746, 0.732], ["O", 0.8261, 0.2869, 0.569], ["O", 0.5813, 0.8634, 0.664], ["Ta", 0.6264, 0.0426, 0.2735], ["O", 0.5624, 0.4401, 0.8616], ["H", 0.3213, 0.3884, 0.2303], ["H", 0.9033, 0.8011, 0.2382], ["H", 0.3525, 0.9313, 0.2468], ["H", 0.6588, 0.2382, 0.2196], ["H", 0.3435, 0.8598, 0.9178], ["H", 0.9524, 0.8664, 0.8541], ["H", 0.927, 0.9141, 0.9048], ["H", 0.9595, 0.3377, 0.8812]]}, "structure_after_r2scan": {"lattice_angstrom": [[11.424, 0.0, 0.0], [-5.712, 9.894, 0.0], [0.0, 0.0, 26.616]], "sites_fractional": [["W", 0.2191, 0.7027, 0.0642], ["Se", 0.8885, 0.3699, 0.0017], ["Se", 0.8879, 0.371, 0.127], ["W", 0.3859, 0.0374, 0.065], ["Se", 0.0541, 0.7032, 0.0007], ["Se", 0.0532, 0.7037, 0.1267], ["W", 0.2199, 0.2027, 0.0641], ["Se", 0.8872, 0.8704, 0.0008], ["Se", 0.8882, 0.8708, 0.1253], ["W", 0.3872, 0.5382, 0.0642], ["Se", 0.0546, 0.2045, 0.0011], ["Se", 0.0534, 0.2031, 0.1269], ["W", 0.5556, 0.8703, 0.0643], ["Se", 0.2205, 0.5369, 0.0012], ["Se", 0.2205, 0.5385, 0.127], ["W", 0.5548, 0.3709, 0.0642], ["Se", 0.2214, 0.0376, 0.001], ["Se", 0.2186, 0.0359, 0.1273], ["W", 0.7202, 0.7031, 0.0636], ["Se", 0.3873, 0.3707, 0.0016], ["Se", 0.3874, 0.3704, 0.1264], ["W", 0.8873, 0.0378, 0.0635], ["Se", 0.5537, 0.7035, 0.0011], ["Se", 0.5549, 0.7038, 0.1272], ["W", 0.7207, 0.2036, 0.0642], ["Se", 0.3876, 0.871, 0.003], ["Se", 0.3872, 0.8694, 0.127], ["W", 0.8877, 0.5372, 0.0638], ["Se", 0.5522, 0.2025, 0.0022], ["Se", 0.5539, 0.2042, 0.127], ["W", 0.0548, 0.8703, 0.0633], ["Se", 0.7206, 0.5363, 0.001], ["Se", 0.7218, 0.538, 0.1268], ["W", 0.055, 0.3708, 0.0644], ["Se", 0.7203, 0.0377, 0.001], ["Se", 0.7215, 0.0371, 0.1269], ["O", 0.0851, 0.5356, 0.2573], ["O", 0.0762, 0.368, 0.5732], ["O", 0.1021, 0.1166, 0.3906], ["O", 0.8682, 0.735, 0.8044], ["O", 0.0479, 0.1191, 0.587], ["O", 0.7433, 0.6552, 0.7158], ["O", 0.3061, 0.4459, 0.759], ["O", 0.9021, 0.4697, 0.644], ["O", 0.5924, 0.1952, 0.8102], ["O", 0.1544, 0.9398, 0.4388], ["Ta", 0.0037, 0.1564, 0.4365], ["O", 0.5052, 0.598, 0.4056], ["Ta", 0.1243, 0.7025, 0.294], ["O", 0.7016, 0.5432, 0.3649], ["O", 0.631, 0.889, 0.2543], ["O", 0.336, 0.8336, 0.8842], ["O", 0.6463, 0.9884, 0.5577], ["O", 0.1029, 0.7118, 0.8117], ["O", 0.8265, 0.0975, 0.2906], ["Al", 0.9316, 0.6299, 0.7938], ["O", 0.0338, 0.4146, 0.7696], ["Ta", 0.9674, 0.4498, 0.5748], ["O", 0.9023, 0.7857, 0.3935], ["O", 0.7245, 0.6144, 0.4648], ["O", 0.9897, 0.3256, 0.407], ["Ta", 0.7185, 0.146, 0.5151], ["O", 0.0931, 0.4273, 0.6736], ["O", 0.9269, 0.6253, 0.2991], ["Ta", 0.8016, 0.9143, 0.2891], ["O", 0.8362, 0.4778, 0.8266], ["O", 0.1576, 0.8603, 0.3394], ["O", 0.3308, 0.4851, 0.33], ["Ta", 0.1384, 0.3595, 0.8172], ["O", 0.7147, 0.3, 0.9104], ["O", 0.3183, 0.8801, 0.6596], ["Ta", 0.1877, 0.4631, 0.2841], ["Ta", 0.1605, 0.2732, 0.544], ["O", 0.2324, 0.5713, 0.4278], ["Ta", 0.2763, 0.4695, 0.6914], ["O", 0.984, 0.0121, 0.6851], ["O", 0.8506, 0.5245, 0.5461], ["O", 0.2913, 0.3552, 0.8431], ["O", 0.8437, 0.0909, 0.3884], ["Ta", 0.2647, 0.7291, 0.8276], ["O", 0.119, 0.6419, 0.5919], ["O", 0.7026, 0.8455, 0.4386], ["Ta", 0.6748, 0.3514, 0.8545], ["O", 0.8144, 0.8095, 0.2361], ["O", 0.0396, 0.5938, 0.3757], ["O", 0.7042, 0.8138, 0.3446], ["O", 0.4288, 0.5122, 0.6546], ["O", 0.1762, 0.002, 0.6286], ["Ta", 0.2897, 0.1672, 0.6601], ["O", 0.2498, 0.9083, 0.5379], ["Ta", 0.2643, 0.811, 0.5914], ["O", 0.2143, 0.2716, 0.6785], ["Ta", 0.646, 0.9539, 0.4025], ["Ta", 0.8264, 0.5965, 0.6715], ["O", 0.9738, 0.9574, 0.3149], ["Ta", 0.6045, 0.8331, 0.5963], ["O", 0.9957, 0.8688, 0.5513], ["O", 0.542, 0.0406, 0.7219], ["Ta", 0.0635, 0.9292, 0.3722], ["O", 0.0181, 0.3006, 0.8698], ["O", 0.1912, 0.8108, 0.242], ["O", 0.7047, 0.2001, 0.2353], ["O", 0.8152, 0.3392, 0.3385], ["Ta", 0.9354, 0.3935, 0.7102], ["O", 0.0291, 0.4935, 0.5038], ["O", 0.9996, 0.029, 0.481], ["Al", 0.887, 0.2275, 0.3399], ["O", 0.3843, 0.82, 0.7746], ["O", 0.2334, 0.5571, 0.8367], ["O", 0.3276, 0.4041, 0.565], ["Ta", 0.7295, 0.4635, 0.495], ["Ta", 0.5129, 0.4749, 0.5923], ["O", 0.0545, 0.1876, 0.7793], ["Ta", 0.9172, 0.0722, 0.7351], ["O", 0.78, 0.9115, 0.7615], ["O", 0.5156, 0.358, 0.7634], ["Ta", 0.4637, 0.4497, 0.8069], ["O", 0.8658, 0.1957, 0.7113], ["O", 0.2473, 0.4111, 0.2269], ["O", 0.666, 0.2736, 0.4916], ["O", 0.3765, 0.1377, 0.7135], ["O", 0.4289, 0.2803, 0.6194], ["Ta", 0.559, 0.2074, 0.742], ["O", 0.7245, 0.3243, 0.7144], ["O", 0.5739, 0.6332, 0.7961], ["Ta", 0.1389, 0.9797, 0.505], ["Ta", 0.039, 0.4912, 0.4342], ["O", 0.4068, 0.785, 0.5795], ["O", 0.7892, 0.8893, 0.6092], ["Al", 0.7412, 0.7397, 0.7717], ["O", 0.1437, 0.3051, 0.4755], ["O", 0.991, 0.9664, 0.8671], ["O", 0.9422, 0.7595, 0.6431], ["O", 0.5728, 0.4335, 0.5326], ["O", 0.6731, 0.5117, 0.6291], ["O", 0.6191, 0.0487, 0.3446], ["O", 0.6111, 0.0315, 0.4566], ["O", 0.2631, 0.6558, 0.3212], ["O", 0.4712, 0.8095, 0.3858], ["O", 0.245, 0.1579, 0.5226], ["O", 0.4402, 0.9852, 0.2563], ["O", 0.8502, 0.4803, 0.4336], ["Ta", 0.699, 0.6897, 0.4059], ["O", 0.3239, 0.6569, 0.6978], ["Ta", 0.8463, 0.51, 0.3555], ["O", 0.0524, 0.3162, 0.3148], ["Ta", 0.3641, 0.6214, 0.3782], ["O", 0.8723, 0.1674, 0.4886], ["Ta", 0.4287, 0.8501, 0.7036], ["Ta", 0.9764, 0.9388, 0.6133], ["O", 0.5666, 0.6622, 0.5739], ["O", 0.9287, 0.5676, 0.7303], ["O", 0.8108, 0.2744, 0.5693], ["O", 0.5702, 0.8525, 0.6648], ["Ta", 0.6149, 0.0368, 0.2735], ["O", 0.5569, 0.4253, 0.8622], ["H", 0.3152, 0.3862, 0.2215], ["H", 0.8778, 0.7772, 0.2384], ["H", 0.3423, 0.9246, 0.2471], ["H", 0.6533, 0.2293, 0.2154], ["H", 0.3527, 0.8451, 0.9203], ["H", 0.9485, 0.88, 0.8493], ["H", 0.9444, 0.9457, 0.8989], ["H", 0.9525, 0.298, 0.8935]]}, "definitions": "The barrier for holes is the channel's valence edge less the insulator's, and that for electrons is the insulator's conduction edge less the channel's. By our own rule, the glass's valence edge passes over one filled level for every 20 anions, which in oxides usually puts it 0.2 to 0.7 eV under the highest, and with nitrogen can put it further. Its conduction edge passes over up to as many empty levels that are spread over fewer than ten atoms.", "run_times": ["r²SCAN and HSE06 on the channel in our DFT code, 2 runs (3 to 12 atoms): 24 to 45 s each on 16 vCPUs (AMD EPYC, Intel Xeon).", "melt, quench and vibrations of the glass with PET-MAD, 6 runs (102 atoms): 797 to 1,451 s each on 4 vCPUs (AMD EPYC, Intel Xeon).", "r²SCAN relaxation of the glass in our DFT code, 6 runs (102 atoms): 92 to 294 s each on 16 vCPUs (AMD EPYC).", "levels of the glass in our DFT code, once with HSE06 and twice with dielectric-dependent PBE0, 6 runs (102 atoms): 207 to 438 s each on 16 vCPUs (AMD EPYC, Intel Xeon).", "melt and quench of the film with PET-MAD, 16 runs (128 atoms): 969 to 3,145 s each on 4 vCPUs (AMD EPYC, Intel Xeon).", "relaxation of the sheet on the film with PET-MAD and D3, 16 runs (164 atoms): 273 to 1,157 s each on 4 vCPUs (AMD EPYC, Intel Xeon).", "r²SCAN+rVV10 relaxation of the stack in our DFT code, 16 runs (164 atoms): 77 to 345 s each on 16 vCPUs (AMD EPYC, Intel Xeon)."]}